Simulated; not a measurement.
{"formula": "BaAm(PO4)2", "space_group": "C2/c", "property": "Bader charges", "method": {"name": "r²SCAN, with Bader's analysis of the density", "program": "our DFT code", "known_error": "In our tests on over 100 crystals, our DFT code's and VASP's mean charges of an element differed by 0.01 e in the median, and by about 0.3 e at most, in perchlorates, where our DFT code's match a calculation with all the electrons."}, "notes": ["Sites are numbered by element in the order of the structure's list, and are given only where an element's atoms differ by 0.05 e or more.", "A Bader charge is not an oxidation state: in a salt it's usually smaller, and in an alloy it also counts how the atoms share the space.", "Our own script averages the atoms' charges, and gives any maximum of the density on a bond between two like atoms of a non-metal or metalloid to those atoms.", "The values leave out spin–orbit coupling.", "The remaining notes are on the crystal's structure and ground state.", "Nearly all the compounds of Am from which the hull is built are copies of like elements' compounds, so a missing competing phase is likelier than usual.", "A partly filled 5f shell has several states in r²SCAN, and a calculation can end in one that is up to 0.1 eV per atom above the lowest, with another gap and another ranking of the magnetic orders. In our tests against measurement, r²SCAN bound trivalent americium too weakly, by about 0.8 eV for each Am atom, and tetravalent by 0.4. So it can make americium divalent where it really isn't.", "r²SCAN puts the filled 5f levels of americium too high and the empty ones too low, so the real gap may be much wider than r²SCAN's, as it was by 1.5 to 2 eV in our tests of three dioxides.", "r²SCAN can choose the wrong magnetic order, or give one to a crystal that really has none."], "caution": "The crystal's structure or ground state is in some doubt; see the notes after the results.", "structure": {"cell": {"a": 12.8, "b": 5.332, "c": 9.313, "beta": 102.58}, "sites": [["Ba", "4c", 0.25, 0.25, 0], ["Am", "4e", 0, 0.1915, 0.25], ["P", "8f", 0.0892, 0.259, 0.6116], ["O", "8f", 0.0295, 0.1932, 0.9116], ["O", "8f", 0.1157, 0.4866, 0.1879], ["O", "8f", 0.1253, 0.2722, 0.4634], ["O", "8f", 0.1483, 0.0416, 0.7064]], "relaxed_in": "r²SCAN", "starting_structure": "a guess, made by putting other elements into another crystal's structure, with its cell estimated from like compounds, by learned potentials and a fit to DFT's volumes"}, "values": {"mean_charges_e": {"Ba": 1.73, "Am": 2.51, "P": 3.87, "O": -1.5}, "charges_of_unlike_sites_e": {"O1": -1.53, "O2": -1.5, "O3": -1.48, "O4": -1.48}, "mean_basin_volumes_Å3": {"Ba": 23.6, "Am": 15.1, "P": 2.7, "O": 13.9}}, "ground_state": {"method": "r²SCAN", "program": "our DFT code", "energy_above_hull_meV_per_atom": 0, "magnetic_order": "ferromagnetic", "kind_of_order_is_decided_in_this_method": false}, "notes_on_the_results": {"notes": ["The remaining notes are on the crystal's structure and ground state.", "The ground state's moments on americium are the spins alone, without the orbital moments that spin–orbit coupling brings. The real moments on americium, and their order, may be quite different, or they may vanish.", "The magnetic order is undecided, since the lowest states are too close to rank with confidence."]}, "run_times": {"this_property": ["Our DFT code, r²SCAN single point with Bader charges (24 atoms, 120 k-points, spin-polarised): 95 s on 16 vCPUs (Intel Xeon)."]}}